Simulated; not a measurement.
{"formula": "Ca2Cu2Sn3", "space_group": "C2/m", "property": "electric field gradients and quadrupole couplings", "method": {"name": "r²SCAN", "program": "dft", "known_error": "In our tests on 74 crystals, 83 quadrupole couplings of various elements lay typically 10% from the measured ones, and within 25% four times in five, though small ones can be far off."}, "notes": ["The gradients are for atoms at rest. Vzz is the tensor's principal value of largest size. A coupling is the size of eQVzz/h, for the isotope's tabulated quadrupole moment Q (Stone, IAEA, INDC(NDS)-0833, 2021). A site's number counts its element's sites in the structure's order.", "Spin–orbit coupling is left out, which can move the gradients at and beside Sn. In our tests it moved some heavy elements' by next to nothing, and Bi's in Bi₂Se₃ by over half."], "caution": "Some of these results are doubtful; see the notes after them.", "values": {"sites": {"Ca": {"Vzz_1e21_V_per_m2": 1.14, "asymmetry": 0.56, "isotope": "43Ca", "quadrupole_coupling_size_MHz": 1.13, "highest_NQR_line_MHz": 0.234}, "Cu": {"Vzz_1e21_V_per_m2": 1.09, "asymmetry": 0.12, "Vzz_axis": "at 30° to its shortest bond (to Sn)", "isotope": "63Cu", "quadrupole_coupling_size_MHz": 5.81, "highest_NQR_line_MHz": 2.91}, "Sn1": {"Vzz_1e21_V_per_m2": 20.2, "asymmetry": 0.73}, "Sn2": {"Vzz_1e21_V_per_m2": 12.0, "asymmetry": 0.24}}}, "structure": {"cell": {"a": 10.875, "b": 4.239, "c": 7.583, "beta": 113.97}, "sites": [["Ca", "4i", 0.3517, 0, 0.2061], ["Cu", "4i", 0.3558, 0, 0.7587], ["Sn", "2a", 0, 0, 0], ["Sn", "4i", 0.1237, 0, 0.4528]], "relaxed_in": "r²SCAN", "starting_structure": "a calculated one from the Alexandria database"}, "ground_state": {"method": "r²SCAN", "program": "dft", "energy_above_hull_meV_per_atom": 125, "magnetic_order": "none"}, "notes_on_the_results": {"notes": ["By Löwdin's projections, Cu's d orbitals hold 9.75 electrons, and dxy + dx²−y² − (dxz + dyz)/2 − dz² is +0.01, with z along the axis of Vzz. These counts move charge from anions to cations, so they compare only between sites with like neighbours, and to about 0.03 electron. A positive imbalance makes Vzz more positive, but uneven p orbitals, which aren't counted, often outweigh it.", "At Ca, Sn1 and Sn2, a coarser mesh of k-points may change the gradient by up to a quarter, or by 0.04 × 10²¹ V/m² where it is small.", "The remaining notes are on the crystal's structure and ground state.", "Another structure of this formula, one from Alexandria in space group Cmcm, lies 83 meV per atom below the crystal."]}, "run_times": {"this_property": ["r²SCAN single point with electric field gradients, 2 runs (7 atoms): 23 s (1,323 k-points) and 41 s (2,673 k-points) on 16 vCPUs (Intel Xeon).", "r²SCAN single point (7 atoms, 525 k-points): 42 s on 4 vCPUs (Intel Xeon).", "Together these used 20 vCPU-minutes."]}}